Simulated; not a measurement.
{"material": "amorphous Si₃₀Zr₂₇Hf₂₄Al₁₉ oxynitride with 31% N", "nominal_atomic_percent": {"Al": 7.17, "Hf": 9.06, "N": 19.3, "O": 42.96, "Si": 11.32, "Zr": 10.19}, "how_its_cells_were_made": "The learned potential PET-MAD-S 1.6 cooled 6 melts of about 98 atoms (starting temperature 4300 to 4500 K) at 95 to 99 K/ps, with its pressure corrected to DFT's, to 45% of their starting temperature, and then to 300 K in a few ps. VASP, in r²SCAN+rVV10 without spin, then relaxed each glass's atoms and volume at 0 K. Springs kept the hot anions from pairing. So fast a quench leaves more disorder than a real glass has, and the composition may really crystallise or unmix.", "cell": "Number 4 of 6. One cell's values scatter about the glass's.", "atoms_in_the_cell": {"Al": 7, "Hf": 9, "N": 19, "O": 42, "Si": 11, "Zr": 10}, "structure": {"method": "A learned potential's quench, last relaxed in r²SCAN+rVV10 by our DFT code.", "cubic_cell_side_angstrom": 10.489, "positions_angstrom": {"Al": [[0.87, 10.04, 6.77], [5.96, 5.01, 9.56], [6.73, 1.9, 8.42], [4.69, 1.59, 1.46], [9.2, 5.77, 1.83], [5.87, 1.35, 4.43], [1.84, 8.54, 9.15]], "Hf": [[3.53, 5.4, 1.46], [6.51, 7.44, 1.53], [3.67, 2.9, 9.58], [6.17, 9.11, 4.77], [9.09, 10.36, 4.18], [0.91, 5.34, 4.25], [3.85, 3.3, 3.99], [1.04, 4.71, 9.6], [8.33, 3.22, 3.45]], "N": [[4.35, 1.41, 3.29], [8.32, 8.74, 5.38], [3.15, 5.33, 9.8], [5.54, 3.37, 8.71], [5.26, 5.99, 8.08], [3.42, 1.13, 0.19], [5.74, 8.6, 6.8], [0.44, 0.72, 0.07], [8.51, 7.38, 1.05], [7.79, 3.59, 7.34], [2.32, 4.18, 2.99], [8.93, 1.72, 1.94], [7.72, 7.51, 8.18], [8.0, 2.32, 9.82], [7.72, 5.3, 2.86], [6.79, 3.09, 1.98], [7.09, 0.18, 3.88], [5.75, 5.63, 0.8], [6.28, 0.81, 0.84]], "O": [[5.95, 0.2, 8.73], [2.31, 2.04, 4.73], [3.82, 1.58, 7.89], [4.02, 3.63, 5.98], [0.15, 6.62, 5.69], [10.08, 9.87, 2.37], [1.29, 8.29, 7.36], [8.18, 10.02, 9.71], [4.25, 3.38, 1.03], [10.07, 6.66, 3.17], [1.05, 1.62, 2.51], [7.78, 5.11, 9.53], [2.03, 3.33, 8.47], [5.24, 0.45, 5.85], [2.16, 9.18, 0.42], [6.77, 6.1, 6.0], [0.46, 1.46, 7.14], [10.27, 4.03, 2.74], [6.74, 7.64, 3.53], [5.96, 8.71, 0.13], [4.07, 8.94, 4.31], [4.2, 7.27, 2.24], [9.97, 5.31, 0.29], [9.99, 3.41, 8.65], [0.35, 7.94, 9.95], [8.01, 1.05, 7.43], [1.42, 3.44, 0.61], [9.88, 9.78, 7.78], [2.62, 10.45, 6.24], [2.49, 6.04, 7.26], [9.06, 4.61, 4.98], [2.52, 6.6, 4.26], [9.21, 1.87, 4.8], [6.42, 3.02, 4.82], [0.97, 3.97, 5.84], [2.03, 8.87, 2.97], [4.97, 4.81, 3.14], [0.52, 10.14, 5.0], [1.75, 6.47, 1.49], [0.11, 6.03, 8.24], [3.48, 7.94, 8.75], [2.07, 10.26, 8.7]], "Si": [[1.16, 3.25, 2.18], [8.4, 3.74, 8.93], [6.6, 10.12, 10.19], [1.0, 6.73, 7.05], [10.32, 0.85, 1.63], [6.33, 7.1, 7.31], [3.6, 6.33, 8.47], [6.28, 4.66, 2.14], [7.52, 1.95, 0.98], [3.23, 7.81, 3.44], [2.1, 0.23, 10.33]], "Zr": [[9.64, 3.1, 6.34], [5.94, 4.2, 6.62], [2.56, 0.13, 4.17], [2.37, 2.35, 6.72], [9.66, 0.99, 8.92], [0.66, 8.09, 1.52], [4.28, 10.1, 7.46], [7.9, 9.42, 7.38], [8.36, 6.63, 4.61], [9.05, 6.96, 9.62]]}}, "density": {"method": "The volume that VASP's r²SCAN+rVV10 gave after the learned potential's quench.", "known_error": "It was 4% from the measured density (root mean square) in 45 oxide glasses and dense films.", "g_per_cm3": 5.69}, "thermal_conductivity": {"method": "Calculated by the harmonic theory of Allen and Feldman, in r²SCAN+rVV10 without spin, by our plane-wave PAW DFT code. That relaxed the cell's atoms again at its volume, to 0.003 eV/Å, and found its force constants by perturbation theory, at 500 eV and Γ. They were interpolated to 4×4×4 wavevectors, with the long-ranged forces of the Born charges. A mode's diffusivity sums its couplings to the others by the heat flux, and we gave that sum's delta function a Gaussian's standard deviation of 1.4 meV, which is four spacings of the lower half of the modes. The modes have Bose–Einstein statistics, and the structure is frozen at every temperature. Anharmonicity, the long free paths of sound waves, any electrons' heat and a film's interfaces are left out.", "known_error": "It usually reads low, and it failed its check on films. For about 55 bulk oxide glasses at room temperature, it gave a median 0.8 of the measured value, and 0.65 to 1.1 for eight in ten. About a quarter of those were measured as diffusivities, which we multiplied by our own heat capacities. For 19 oxide and nitride films the median was 0.8 too, but that range was 0.5 to 1.6, and it predicted the changes between one laboratory's films no better than assuming none. In–Zn and In–Ga–Zn oxides read 0.45 to 0.75, and no oxide of Hf or Zr could be checked. Other temperatures are nearly unchecked, and the cold values can be much lower still, as Si₃N₄'s was at 100 K.", "at_300_k_w_per_m_k": 0.859, "along_x_y_and_z_at_300_k_w_per_m_k": [0.914, 0.833, 0.831], "by_temperature_w_per_m_k": {"100 K": 0.38, "150 K": 0.553, "200 K": 0.686, "250 K": 0.785, "300 K": 0.859, "400 K": 0.956, "500 K": 1.01, "600 K": 1.05}}, "dielectric_response": {"method": "Perturbation theory in r²SCAN+rVV10 by our DFT code, on a shifted 2×2×2 mesh, with the ions' part from the harmonic modes at Γ. One soft mode can dominate that part in a cell.", "known_error": "These weren't themselves checked against measurements. In 356 oxide cells both constants were a median 2% above those of a method in VASP, whose static constant erred by about 25% against measured oxides. That one was 1.6 to 1.8 times too high for five of nine films with much La or Zr, and only 0.4 to 0.6 of the four highest measured constants, those of Nb₂O₅, SrTa₂O₆, LaLuO₃ and a bismuth borate.", "electronic_dielectric_constant": 4.48, "static_dielectric_constant": 17.8, "mean_born_charges_e": {"Al": 2.86, "Hf": 4.7, "N": -2.74, "O": -2.34, "Si": 3.39, "Zr": 5.06}}, "run_times": ["r²SCAN+rVV10 relaxation, perturbation theory with a field and Allen–Feldman sums in our DFT code (98 atoms): 465 s on 16 vCPUs (AMD EPYC)."]}